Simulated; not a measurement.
{"series": "Grain boundaries in Mo (bcc): the misorientation of the (111) twin, on other planes through [1-10]", "what_changes": "the plane's inclination to (111)", "about": "These values are gathered from the members' own records, and the series may have further members that aren't given here. A pair of members is compared in the methods that have both. The methods disagree on it if two put it in opposite orders, each by more than any stated margin, and it's otherwise too close to tell if one is within that margin. Signs are counted likewise. A percentage is null where the mean size is within the margin. Agreement between methods doesn't show that they're right.", "quantities": [{"quantity": "the boundary's energy, in J/m²", "methods_and_checks": ["DFT at 0 K in the DFT code, on the lowest form that a search with potentials found, but for any that was set aside. r²SCAN relaxed it, and PBEsol and RPBE are single points, scaled to their own bulk volumes. The parted faces keep the boundary's repeat, with no larger reconstruction, and may keep part of the boundary. This sort missed its lab check, of clean boundaries in metals. The median of three of our higher-energy boundaries stood for a polycrystal. The energies were measured hot, and ours are at 0 K. Works of separation are unchecked."], "members": [{"member": "0.0°, Σ3 (111)[1-10] symmetric tilt boundary", "r²SCAN": 2.026, "PBEsol": 1.957, "RPBE": 1.794}, {"member": "13.3°, Σ3 (774)/(558)[1-10] asymmetric tilt boundary", "r²SCAN": 2.007, "PBEsol": 1.936, "RPBE": 1.773}, {"member": "19.5°, Σ3 (552)/(112)[1-10] asymmetric tilt boundary", "r²SCAN": 1.959, "PBEsol": 1.894, "RPBE": 1.733}, {"member": "25.2°, Σ3 (441)/(225)[1-10] asymmetric tilt boundary", "r²SCAN": 1.892, "PBEsol": 1.834, "RPBE": 1.677}, {"member": "35.3°, Σ3 (110)/(114)[1-10] asymmetric tilt boundary", "r²SCAN": 1.728, "PBEsol": 1.671, "RPBE": 1.528}, {"member": "43.3°, Σ3 (55-1)/(117)[1-10] asymmetric tilt boundary", "r²SCAN": 1.612, "PBEsol": 1.554, "RPBE": 1.424}, {"member": "46.7°, Σ3 (77-2)/(1 1 10)[1-10] asymmetric tilt boundary", "r²SCAN": 1.558, "PBEsol": 1.499, "RPBE": 1.376}, {"member": "49.7°, Σ3 (11 11 -4)/(1 1 16)[1-10] asymmetric tilt boundary", "r²SCAN": 1.508, "PBEsol": 1.451, "RPBE": 1.332}, {"member": "54.7°, Σ3 (22-1)/(001)[1-10] asymmetric tilt boundary", "r²SCAN": 1.408, "PBEsol": 1.356, "RPBE": 1.243}, {"member": "60.5°, Σ3 (33-2)/(-1 -1 14)[1-10] asymmetric tilt boundary", "r²SCAN": 1.291, "PBEsol": 1.237, "RPBE": 1.137}, {"member": "64.8°, Σ3 (55-4)/(-1-18)[1-10] asymmetric tilt boundary", "r²SCAN": 1.198, "PBEsol": 1.139, "RPBE": 1.052}, {"member": "70.5°, Σ3 (11-1)/(-1-15)[1-10] asymmetric tilt boundary", "r²SCAN": 1.083, "PBEsol": 1.026, "RPBE": 0.951}, {"member": "74.2°, Σ3 (77-8)/(-1-14)[1-10] asymmetric tilt boundary", "r²SCAN": 0.998, "PBEsol": 0.945, "RPBE": 0.875}, {"member": "76.7°, Σ3 (44-5)/(-2-27)[1-10] asymmetric tilt boundary", "r²SCAN": 0.95, "PBEsol": 0.897, "RPBE": 0.832}, {"member": "90.0°, Σ3 (112)[1-10] symmetric tilt boundary", "r²SCAN": 0.627, "PBEsol": 0.575, "RPBE": 0.539}], "agreement": {"margin": 0.02, "all methods": {"on_each_member's_sign": {"agree": 15, "disagree": 0}, "on_each_pair's_order": {"agree": 104, "disagree": 0, "too_close_to_tell": 1}}, "PBEsol against r²SCAN": {"on_each_member's_sign": {"agree": 15, "disagree": 0}, "on_each_pair's_order": {"agree": 104, "disagree": 0, "too_close_to_tell": 1}, "mean_difference": -0.0583, "mean_absolute_difference_as_percent_of_the_mean_size": 4.0, "mean_absolute_difference_in_changes_between_members_as_percent_of_their_mean_size": 1.3}, "RPBE against r²SCAN": {"on_each_member's_sign": {"agree": 15, "disagree": 0}, "on_each_pair's_order": {"agree": 104, "disagree": 0, "too_close_to_tell": 1}, "mean_difference": -0.172, "mean_absolute_difference_as_percent_of_the_mean_size": 11.8, "mean_absolute_difference_in_changes_between_members_as_percent_of_their_mean_size": 10.5}}}, {"quantity": "the work of separation, in J/m²", "methods_and_checks": ["DFT at 0 K in the DFT code, on the lowest form that a search with potentials found, but for any that was set aside. r²SCAN relaxed it, and PBEsol and RPBE are single points, scaled to their own bulk volumes. The parted faces keep the boundary's repeat, with no larger reconstruction, and may keep part of the boundary. This sort missed its lab check, of clean boundaries in metals. The median of three of our higher-energy boundaries stood for a polycrystal. The energies were measured hot, and ours are at 0 K. Works of separation are unchecked."], "members": [{"member": "0.0°, Σ3 (111)[1-10] symmetric tilt boundary", "r²SCAN": 4.41, "PBEsol": 4.73, "RPBE": 3.82}, {"member": "13.3°, Σ3 (774)/(558)[1-10] asymmetric tilt boundary", "r²SCAN": 4.5, "PBEsol": 4.82, "RPBE": 3.9}, {"member": "19.5°, Σ3 (552)/(112)[1-10] asymmetric tilt boundary", "r²SCAN": 4.45, "PBEsol": 4.76, "RPBE": 3.84}, {"member": "25.2°, Σ3 (441)/(225)[1-10] asymmetric tilt boundary", "r²SCAN": 4.75, "PBEsol": 5.06, "RPBE": 4.12}, {"member": "35.3°, Σ3 (110)/(114)[1-10] asymmetric tilt boundary", "r²SCAN": 4.64, "PBEsol": 4.93, "RPBE": 4.02}, {"member": "43.3°, Σ3 (55-1)/(117)[1-10] asymmetric tilt boundary", "r²SCAN": 5.0, "PBEsol": 5.29, "RPBE": 4.34}, {"member": "46.7°, Σ3 (77-2)/(1 1 10)[1-10] asymmetric tilt boundary", "r²SCAN": 5.11, "PBEsol": 5.43, "RPBE": 4.45}, {"member": "49.7°, Σ3 (11 11 -4)/(1 1 16)[1-10] asymmetric tilt boundary", "r²SCAN": 5.22, "PBEsol": 5.53, "RPBE": 4.54}, {"member": "54.7°, Σ3 (22-1)/(001)[1-10] asymmetric tilt boundary", "r²SCAN": 5.32, "PBEsol": 5.63, "RPBE": 4.63}, {"member": "60.5°, Σ3 (33-2)/(-1 -1 14)[1-10] asymmetric tilt boundary", "r²SCAN": 5.41, "PBEsol": 5.72, "RPBE": 4.71}, {"member": "64.8°, Σ3 (55-4)/(-1-18)[1-10] asymmetric tilt boundary", "r²SCAN": 5.49, "PBEsol": 5.8, "RPBE": 4.78}, {"member": "70.5°, Σ3 (11-1)/(-1-15)[1-10] asymmetric tilt boundary", "r²SCAN": 5.52, "PBEsol": 5.83, "RPBE": 4.8}, {"member": "74.2°, Σ3 (77-8)/(-1-14)[1-10] asymmetric tilt boundary", "r²SCAN": 5.59, "PBEsol": 5.9, "RPBE": 4.87}, {"member": "76.7°, Σ3 (44-5)/(-2-27)[1-10] asymmetric tilt boundary", "r²SCAN": 5.64, "PBEsol": 5.94, "RPBE": 4.91}, {"member": "90.0°, Σ3 (112)[1-10] symmetric tilt boundary", "r²SCAN": 5.64, "PBEsol": 5.94, "RPBE": 4.92}], "agreement": {"margin": 0.04, "all methods": {"on_each_member's_sign": {"agree": 15, "disagree": 0}, "on_each_pair's_order": {"agree": 100, "disagree": 0, "too_close_to_tell": 5}}, "PBEsol against r²SCAN": {"on_each_member's_sign": {"agree": 15, "disagree": 0}, "on_each_pair's_order": {"agree": 100, "disagree": 0, "too_close_to_tell": 5}, "mean_difference": 0.308, "mean_absolute_difference_as_percent_of_the_mean_size": 6.0, "mean_absolute_difference_in_changes_between_members_as_percent_of_their_mean_size": 1.9}, "RPBE against r²SCAN": {"on_each_member's_sign": {"agree": 15, "disagree": 0}, "on_each_pair's_order": {"agree": 101, "disagree": 0, "too_close_to_tell": 4}, "mean_difference": -0.669, "mean_absolute_difference_as_percent_of_the_mean_size": 13.1, "mean_absolute_difference_in_changes_between_members_as_percent_of_their_mean_size": 10.7}}}, {"quantity": "the excess volume, in Å³/Å²", "methods_and_checks": ["DFT at 0 K in the DFT code, on the lowest form that a search with potentials found, but for any that was set aside. r²SCAN relaxed it, and PBEsol and RPBE are single points, scaled to their own bulk volumes. The parted faces keep the boundary's repeat, with no larger reconstruction, and may keep part of the boundary. This sort missed its lab check, of clean boundaries in metals. The median of three of our higher-energy boundaries stood for a polycrystal. The energies were measured hot, and ours are at 0 K. Works of separation are unchecked."], "members": [{"member": "0.0°, Σ3 (111)[1-10] symmetric tilt boundary", "r²SCAN": 0.26}, {"member": "13.3°, Σ3 (774)/(558)[1-10] asymmetric tilt boundary", "r²SCAN": 0.27}, {"member": "19.5°, Σ3 (552)/(112)[1-10] asymmetric tilt boundary", "r²SCAN": 0.25}, {"member": "25.2°, Σ3 (441)/(225)[1-10] asymmetric tilt boundary", "r²SCAN": 0.24}, {"member": "35.3°, Σ3 (110)/(114)[1-10] asymmetric tilt boundary", "r²SCAN": 0.22}, {"member": "43.3°, Σ3 (55-1)/(117)[1-10] asymmetric tilt boundary", "r²SCAN": 0.19}, {"member": "46.7°, Σ3 (77-2)/(1 1 10)[1-10] asymmetric tilt boundary", "r²SCAN": 0.18}, {"member": "49.7°, Σ3 (11 11 -4)/(1 1 16)[1-10] asymmetric tilt boundary", "r²SCAN": 0.17}, {"member": "54.7°, Σ3 (22-1)/(001)[1-10] asymmetric tilt boundary", "r²SCAN": 0.16}, {"member": "60.5°, Σ3 (33-2)/(-1 -1 14)[1-10] asymmetric tilt boundary", "r²SCAN": 0.14}, {"member": "64.8°, Σ3 (55-4)/(-1-18)[1-10] asymmetric tilt boundary", "r²SCAN": 0.13}, {"member": "70.5°, Σ3 (11-1)/(-1-15)[1-10] asymmetric tilt boundary", "r²SCAN": 0.1}, {"member": "74.2°, Σ3 (77-8)/(-1-14)[1-10] asymmetric tilt boundary", "r²SCAN": 0.1}, {"member": "76.7°, Σ3 (44-5)/(-2-27)[1-10] asymmetric tilt boundary", "r²SCAN": 0.09}, {"member": "90.0°, Σ3 (112)[1-10] symmetric tilt boundary", "r²SCAN": 0.07}]}]}